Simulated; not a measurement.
{"formula": "Fr2MnF5", "space_group": "P4/mmm", "property": "Bader charges", "method": {"name": "r²SCAN+U (U = 1.7 eV on Mn), with Bader's analysis of the density", "program": "our DFT code", "known_error": "In our tests on over 100 crystals, our DFT code's and VASP's mean charges of an element differed by 0.01 e in the median, and by about 0.3 e at most, in perchlorates, where our DFT code's match a calculation with all the electrons."}, "notes": ["Sites are numbered by element in the order of the structure's list, and are given only where an element's atoms differ by 0.05 e or more.", "A Bader charge is not an oxidation state: in a salt it's usually smaller, and in an alloy it also counts how the atoms share the space.", "Our own script averages the atoms' charges, and gives any maximum of the density on a bond between two like atoms of a non-metal or metalloid to those atoms.", "The values leave out spin–orbit coupling.", "The remaining notes are on the crystal's structure and ground state.", "Nearly all the compounds of Fr from which the hull is built are copies of like elements' compounds, so a missing competing phase is likelier than usual.", "In our tests on five chlorides and bromides, the gap in r²SCAN with a U was up to 1.5 eV too narrow. We have tested no fluoride, whose gap may be several eV too narrow.", "r²SCAN+U can choose the wrong magnetic order, or give one to a crystal that really has none."], "structure": {"cell": {"a": 6.544, "c": 4.307}, "sites": [["Fr", "2e", 0, 0.5, 0.5], ["Mn", "1a", 0, 0, 0], ["F", "1b", 0, 0, 0.5], ["F", "4j", 0.2017, 0.2017, 0]], "relaxed_in": "r²SCAN+U (U = 1.7 eV on Mn)", "starting_structure": "a guess, made by putting other elements into another crystal's structure, with its cell estimated from like compounds, by learned potentials and a fit to DFT's volumes"}, "values": {"mean_charges_e": {"Fr": 0.95, "Mn": 2.02, "F": -0.78}, "charges_of_unlike_sites_e": {"F1": -0.84, "F2": -0.77}, "mean_basin_volumes_Å3": {"Fr": 39.2, "Mn": 7.6, "F": 15.5}}, "ground_state": {"method": "r²SCAN+U", "program": "our DFT code", "energy_above_hull_meV_per_atom": 0, "magnetic_order": "antiferromagnetic"}, "notes_on_the_results": {"notes": ["The basins leave out 11% of the cell, where the density is under 0.001 electrons per bohr³."]}, "run_times": {"this_property": ["Our DFT code, r²SCAN+U single point with Bader charges (16 atoms, 96 k-points, spin-polarised): 49 s on 4 vCPUs (Intel Xeon)."]}}